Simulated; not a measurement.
{"formula": "MgCo2Al3", "space_group": "P4/mmm", "property": "plasma frequency and Fermi velocity", "method": {"name": "r²SCAN", "program": "The DFT code and BoltzTraP2 26.3.1", "known_error": "In our tests on 28 metals, its plasma frequencies missed the measured ones by 13% in the median and were mostly too high, most of all in the magnets Fe and FeSn, at 1.7 and 2.6 times the measured."}, "notes": ["BoltzTraP2 interpolated the bands from 598 irreducible k-points. The sums over the Fermi surface are at 300 K, without spin–orbit coupling. The plasma frequency is Drude's, unscreened. All electrons are taken to have one mean free path λ, which isn't calculated. Correlations that make electrons heavier are left out.", "These are the figures of the magnetic order that is given, and can change much with that order.", "The remaining notes are on the crystal's structure and ground state.", "r²SCAN puts the magnetic metals Cr, Fe and Co too low in energy beside many of their compounds, so one that has been made can seem unstable, most of all where that element is among its competing phases.", "r²SCAN can give a metal moments that are too large, or that the real one lacks, and can choose the wrong order."], "structure": {"cell": {"a": 2.892, "c": 9.863}, "sites": [["Mg", "1a", 0, 0, 0], ["Co", "2g", 0, 0, 0.3539], ["Al", "1d", 0.5, 0.5, 0.5], ["Al", "2h", 0.5, 0.5, 0.2215]], "relaxed_in": "r²SCAN", "starting_structure": "a calculated one from the Alexandria database"}, "values": {"plasma_frequency_eV": 4.95, "rms_fermi_velocity_1e5_m_per_s": 6.27, "resistivity_times_mean_free_path_1e-16_ohm_m2": 13.7, "lowest_plasma_frequency_eV": 4.79, "highest_plasma_frequency_eV": 5.03, "resistivity_times_mean_free_path_along_best_axis_1e-16_ohm_m2": 12.8, "resistivity_times_mean_free_path_along_worst_axis_1e-16_ohm_m2": 15.9, "spin_polarisation_of_current_percent": 65}, "ground_state": {"method": "r²SCAN", "program": "dft", "energy_above_hull_meV_per_atom": 77, "magnetic_order": "ferromagnetic"}, "notes_on_the_results": {"notes": ["The plasma frequency is 5.03 eV in the ab plane and 4.79 along c, with a root mean square of 4.95.", "The resistivity times λ is 12.8 × 10⁻¹⁶ Ω m² in the ab plane and 15.9 along c, with a harmonic mean of 13.7.", "The mean plasma frequency is 4.50 eV for the majority spin and 2.06 eV for the minority spin, which add in squares. In these sums the two spins have 0.22 and 0.11 states per eV and atom, with root-mean-square velocities of 6.92 and 4.60 × 10⁵ m/s. With one relaxation time, the current's spin polarisation is 65%, in favour of the majority spin."]}, "run_times": {"this_property": ["r²SCAN single point with band energies (6 atoms, 1,152 k-points, bands at 98 k-points, spin-polarised): 20 s on 4 vCPUs (AMD EPYC).", "r²SCAN single point with band energies, 4 runs (6 atoms, 1,152 k-points, spin-polarised): from 10 s (bands at 243 k-points) to 13 s (bands at 598 k-points) on 16 vCPUs (AMD EPYC), summing to 44 s.", "BoltzTraP2, band interpolation and Boltzmann transport, 3 runs (6 atoms, 11 bands): from 21 s (598 irreducible k-points) to 25 s (98 irreducible k-points) on 4 vCPUs (Intel Xeon), summing to 68 s.", "Together these used 18 vCPU-minutes."]}}